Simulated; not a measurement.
{"formula": "Sr3AuAl3Si2", "space_group": "P-62m", "property": "orbital make-up of the electronic states", "method": {"name": "r²SCAN, with Löwdin's projections of the states", "program": "our DFT code", "known_error": "In our tests on 61 crystals, our DFT code and VASP agreed within 0.05 eV on a centre and 1 point on a share nine times in ten, but another choice of orbitals often changes a share by 10 to 60% of itself, and typically moves a centre by 0.1 eV, or by 0.3 for an early metal's d and 0.7 for a metal's p."}, "notes": ["Our DFT code projects the states on free atoms' orbitals, made orthogonal by Löwdin's method, and our own script averages over energy, so counts and shares are approximate.", "A shell's centre is the mean energy of the middle 80% of its filled states, over all its element's atoms, and its marks are the means around their 10% and 90% points. Its count includes its share of the bonds, so a formally empty shell has one too.", "Energies are from the Fermi level, and states are counted down to −12 eV, or −17 for Al 3p and Si 3p. A shell may have gaps between its marks, so its centre is a mean and needn't be a level. Weight in a distant band can pull a mark far out, and the centre too.", "Densities of states are of both spins, and are converged to about 5%, except beside narrow peaks and in dips. Those at the Fermi level are averaged over about 0.1 eV, so beside a steep edge they take in its tail.", "The rest of the states lies in shells that aren't named, such as most elements' outer s, or in no orbital, as between the atoms. Most metals' empty p shells aren't projected on, so their neighbours' counts and shares take in part of that weight.", "The empty d shell of Sr is projected on for the shares, and not for the counts.", "The d shell of Sr is wide enough to take in part of the neighbours' states, so its weight at the Fermi level can be too high.", "These states are calculated without spin–orbit coupling, which would split Au 5d."], "values": {"filled_shells": {"Au 5d": {"electrons_per_atom": 9.6, "centre_eV": -5.28, "lower_mark_eV": -5.9, "upper_mark_eV": -4.4}, "Al 3p": {"electrons_per_atom": 2.4, "centre_eV": -3.02, "lower_mark_eV": -7.3, "upper_mark_eV": -0.7}, "Si 3p": {"electrons_per_atom": 3.6, "centre_eV": -2.04, "lower_mark_eV": -4.5, "upper_mark_eV": -0.8}}, "states_at_the_fermi_level_per_eV_per_atom": 0.15, "mean_states_per_eV_per_atom_in_ranges_from_the_fermi_level": {"−1.5 to 0 eV": 0.49, "−0.3 to 0 eV": 0.13, "0 to 0.3 eV": 0.17, "0 to 1.5 eV": 0.36}, "shares_at_the_fermi_level_percent": {"Al 3p": 26, "Si 3p": 20, "Sr 4d": 18, "Au 5d": 5, "the rest": 30}, "states_at_the_fermi_level_per_eV_per_atom_of_its_element": {"Sr 4d": 0.081, "Au 5d": 0.072, "Al 3p": 0.11, "Si 3p": 0.14}}, "structure": {"cell": {"a": 7.218, "c": 4.578}, "sites": [["Sr", "3f", 0.4268, 0, 0], ["Au", "1a", 0, 0, 0], ["Al", "3g", 0.7645, 0, 0.5], ["Si", "2d", "1/3", "2/3", 0.5]], "relaxed_in": "r²SCAN", "starting_structure": "a calculated one from the Alexandria database"}, "ground_state": {"method": "r²SCAN", "program": "our DFT code", "energy_above_hull_meV_per_atom": 89, "magnetic_order": "none"}, "notes_on_the_results": {"notes": ["Within 1.5 eV of the Fermi level the density of states, per eV and atom and averaged over about 0.1 eV, is highest (0.92) at −1.30 eV. It stays above half of that from −1.63 to −0.63 eV, which reaches beyond those 1.5 eV. Within 1.5 eV of the Fermi level it is lowest (0.12) at −0.20 eV."]}, "run_times": {"this_property": ["Our DFT code, r²SCAN single point with density of states, 2 runs (9 atoms, 288 k-points, 1,694-point k-mesh for the density of states): 15 to 20 s each on 16 vCPUs (AMD EPYC).", "Of these, the runs added for the analysis of the shells (methods run: r²SCAN) used 4.0 vCPU-minutes.", "Of these, the runs added for the analysis of the Fermi level (methods run: r²SCAN) used 5.3 vCPU-minutes.", "A calculation may also rest on runs that weren't added for it."]}}